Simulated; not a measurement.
{"property": "segregation of a dopant, solute or vacancy to a planar fault", "host": "Ti", "host_structure": "hcp", "fault": "I2 stacking fault on (0 0 0 1)", "guest": "Be on a site of Ti", "series": ["Guests on sites of Ti at the I2 stacking fault on (0 0 0 1) in hcp Ti"], "definition": "A segregation energy is that of the cell with the guest at a site, less that with it at the reference, 10.5 Å from the fault's middle. A negative one means that the fault binds the guest.", "method": "r²SCAN, with plane waves and PAW, in a fixed periodic cell of 120 sites, in which the faults lie 23 Å apart and the guest 10.2 Å from its images. The learned potential PET-MAD, which knows no charge, relaxed 15 starts, with the guest or its neighbours pushed off each site. r²SCAN relaxed every atom, from each ideal site, keeping each start's symmetry. The plane waves faded out smoothly about a cutoff of 360 eV, with Gaussian smearing of 0.2 eV, and energies are taken to zero width. It was relaxed on 3×3×1 k-points, and its energy is on 6×6×2. The DFT code's search for lower electronic states ran on each final structure, on the coarser mesh, and included magnetic ones. PBEsol and RPBE repeated the main sites as single points on r²SCAN's structures, at 330 and 330 eV. The structures were scaled by 0.989 for PBEsol and 1.011 for RPBE, which brings the pure host to that functional's own volume. There is no spin–orbit coupling, and no vibration or temperature. Neighbours are listed out to 3.51 Å, or to 1.22 times the nearest one's distance if that is more.", "known_errors": "No segregation energy has been checked directly. The changes that they imply in an intrinsic fault's energy missed their check against four measured alloys of Cu and Ag, with 5 to 10% of solute: all fell, as measured, but the median error was 75% (8 mJ/m²), and the three of Cu fell too far. Wider or longer cells, or denser k-meshes, moved the energies of ten substitutional solutes in nonmagnetic elemental metals by 0.005 eV (5%) on average, and at most by 0.02. Larger cells weren't tried in compounds. A search with three times the starts and no symmetry changed one of 13 cases drawn at random, none of them an interstitial, by over 0.01 eV. That was Ni in TiN, by 0.06, which can leave its site in several directions. A metal's expansion is an estimate, corrected by the finer mesh's stress and a guessed stiffness, and can differ by 0.05 Å from its relaxed structure's.", "doubts": ["Some of these results are doubtful; see the notes after them."], "segregation_energy_on_the_site_nearest_the_fault's_middle_eV": {"r2SCAN": -0.098, "PBEsol": -0.097, "RPBE": -0.08}, "agreement": "The methods agree on the sign. They span 0.018, or 20% of their mean size.", "lowest_site_near_the_fault": {"height_ang": -3.51, "segregation_energy_eV": {"r2SCAN": -0.112, "PBEsol": -0.098, "RPBE": -0.086}}, "sites": [{"height_ang": -1.17, "segregation_energy_eV": {"r2SCAN": -0.098, "PBEsol": -0.097, "RPBE": -0.08}, "r2SCAN": {"without_the_guest": {"stacking": "cubic", "neighbours_ang": "3 Ti at 2.888, 3 Ti at 2.895, 6 Ti at 2.936"}, "neighbours_ang": "3 Ti at 2.817, 3 Ti at 2.833, 4 Ti at 2.886, 1 Ti at 2.889, 1 Ti at 2.894", "move_off_the_site_ang": 0.01, "moment_muB": 0.0, "segregation_on_the_coarser_mesh_eV": -0.078}}, {"height_ang": -3.51, "segregation_energy_eV": {"r2SCAN": -0.112, "PBEsol": -0.098, "RPBE": -0.086}, "r2SCAN": {"without_the_guest": {"stacking": "hexagonal", "neighbours_ang": "3 Ti at 2.883, 3 Ti at 2.888, 6 Ti at 2.936"}, "neighbours_ang": "6 Ti at 2.794, 6 Ti at 2.901", "move_off_the_site_ang": 0.01, "moment_muB": 0.01, "segregation_on_the_coarser_mesh_eV": -0.094}}, {"height_ang": -5.84, "segregation_energy_eV": {"r2SCAN": 0.012}, "r2SCAN": {"without_the_guest": {"stacking": "hexagonal", "neighbours_ang": "3 Ti at 2.868, 3 Ti at 2.883, 6 Ti at 2.936"}, "neighbours_ang": "6 Ti at 2.787, 6 Ti at 2.882", "move_off_the_site_ang": 0.01, "segregation_on_the_coarser_mesh_eV": 0.013}}, {"height_ang": -8.16, "segregation_energy_eV": {"r2SCAN": 0.011}, "r2SCAN": {"without_the_guest": {"stacking": "hexagonal", "neighbours_ang": "3 Ti at 2.868, 3 Ti at 2.876, 6 Ti at 2.936"}, "neighbours_ang": "3 Ti at 2.778, 3 Ti at 2.787, 6 Ti at 2.880", "move_off_the_site_ang": 0.0, "segregation_on_the_coarser_mesh_eV": 0.016}}, {"height_ang": -10.48, "role": "the reference", "stands_at_eV": 0.0, "r2SCAN": {"without_the_guest": {"stacking": "hexagonal", "neighbours_ang": "3 Ti at 2.871, 3 Ti at 2.876, 6 Ti at 2.936"}, "neighbours_ang": "6 Ti at 2.784, 6 Ti at 2.878", "move_off_the_site_ang": 0.0}}], "change_in_the_fault's_energy_for_each_percent_of_those_sites_mJ_per_m2": {"about": "It's an estimate for dilute guests spread at random, with no segregation. One part sums the energies on the 6 atomic planes of Ti nearest the fault, and is uncertain by about 1.4, from the reference alone. The other is from the fault's own stress, as each per cent changes the lattice by −0.161%, taken as alike along all axes.", "r2SCAN": -9.8, "its_parts": {"from_the_sites": -8.5, "from_the_lattice": -1.3}}, "relaxation_volume_at_the_reference_from_the_cell's_pressure_r2SCAN_ang3": -8.4, "clean_fault_r2SCAN": {"energy_mJ_per_m2": 343, "expansion_along_the_normal_ang": 0.08, "volume_for_each_site_ang3": 17.38}, "perfect_crystal_r2SCAN": {"space_group": "P6_3/mmc (194)", "unstrained_cell_to_which_the_indices_refer": {"a_ang": 2.936, "b_ang": 2.936, "c_ang": 4.639, "alpha": 90.0, "beta": 90.0, "gamma": 120.0}, "bulk_modulus_at_fixed_shape_and_sites_GPa": 117}, "structures_r2SCAN": {"about": "The atoms are those nearest the guest, in Å from it, with z along the fault's normal.", "cell_ang": [[8.808, -5.085, 0.0], [0.0, 10.17, 0.0], [-1.468, -0.848, 23.278]], "at_a_height_of_-1.17_ang": ["Be 0.000 0.000 0.000", "Ti -0.002 1.625 -2.300", "Ti 1.407 -0.816 -2.299", "Ti -1.411 -0.817 -2.300", "Ti -0.001 -1.663 2.292", "Ti -1.442 0.830 2.293", "Ti 1.445 0.831 2.293", "Ti 2.884 0.005 -0.023", "Ti -2.885 0.006 -0.022", "Ti 1.443 2.500 -0.021", "Ti -1.442 -2.503 -0.018", "Ti 1.441 -2.504 -0.019", "Ti -1.448 2.506 -0.022", "Ti 2.977 1.719 -2.365", "Ti -2.974 -1.716 2.371", "Ti 2.975 -1.717 2.370", "Ti -2.979 1.718 -2.365", "Ti 0.001 3.439 2.366", "Ti -0.001 -3.442 -2.369", "Ti -0.001 -0.002 -4.638", "Ti 1.460 -0.843 4.644", "Ti 0.001 1.688 4.643", "Ti -1.461 -0.844 4.645", "Ti -2.903 3.384 2.328", "Ti -1.474 -4.210 2.326", "Ti 1.476 -4.209 2.326", "Ti -4.386 0.822 2.327", "Ti 1.446 4.223 -2.330", "Ti 4.381 -0.862 -2.331", "Ti -1.449 4.223 -2.331"], "at_the_reference": ["Be 0.000 0.000 0.000", "Ti 1.413 -0.816 -2.254", "Ti 0.000 1.632 -2.254", "Ti -1.414 -0.816 -2.255", "Ti 1.415 -0.818 2.256", "Ti -0.001 1.634 2.256", "Ti -1.416 -0.818 2.256", "Ti 1.473 2.472 -0.003", "Ti 2.878 0.039 -0.003", "Ti -1.405 -2.512 -0.004", "Ti -2.878 0.039 -0.004", "Ti 1.405 -2.513 -0.003", "Ti -1.474 2.474 -0.003", "Ti 2.968 1.713 2.330", "Ti -0.001 -3.428 2.330", "Ti 0.000 -3.427 -2.330", "Ti -2.969 1.713 2.330", "Ti -2.968 1.714 -2.330", "Ti 2.968 1.714 -2.330", "Ti 0.000 0.000 4.584", "Ti 0.001 0.000 -4.594", "Ti 4.377 -0.838 -2.303", "Ti 1.462 4.210 -2.303", "Ti 2.914 -3.372 2.305", "Ti 2.914 -3.372 -2.304", "Ti -1.463 4.210 -2.304", "Ti -4.378 -0.839 2.303", "Ti -2.916 -3.372 2.303", "Ti -1.463 4.210 2.305", "Ti -0.001 5.065 -0.004"]}, "notes_on_the_results": {"doubts": ["r²SCAN gave the host's atoms moments of up to 0.49 μB, though it isn't a magnet. It tends to overstate metals' magnetism."]}, "run_times": ["r²SCAN relaxation of the perfect crystal, in the DFT code (2 atoms): 17 s on 8 vCPUs (AMD EPYC).", "r²SCAN relaxation of a fault, with single points of it and of the perfect crystal, in the DFT code (10 atoms): 127 s on 16 vCPUs (AMD EPYC).", "a search of a guest's sites and forms on the learned potential PET-MAD (120 atoms): 43 s on 16 vCPUs (AMD EPYC).", "r²SCAN runs of the wide cell without a guest, in the DFT code, 2 runs (120 atoms): 117 to 194 s each on 16 vCPUs (AMD EPYC, Intel Xeon 6975P-C).", "r²SCAN relaxation and single point of a guest at one site, in the DFT code, 5 runs (120 atoms): 990 to 12,453 s each on 32 vCPUs (AMD EPYC, AMD EPYC 9755, Intel Xeon).", "PBEsol search for the perfect crystal's volume, in the DFT code (2 atoms): 5 s on 8 vCPUs (AMD EPYC).", "PBEsol single points on r²SCAN's structures, in the DFT code, 2 runs (120 atoms): 525 to 1,231 s each on 16 vCPUs (AMD EPYC, Intel Xeon).", "PBEsol single points on r²SCAN's structures, in the DFT code (120 atoms): 28 s on one H100.", "RPBE search for the perfect crystal's volume, in the DFT code (2 atoms): 7 s on 8 vCPUs (AMD EPYC).", "RPBE single points on r²SCAN's structures, in the DFT code, 2 runs (120 atoms): 1,072 to 1,145 s each on 16 vCPUs (Intel Xeon).", "RPBE single points on r²SCAN's structures, in the DFT code (120 atoms): 33 s on one H100."]}